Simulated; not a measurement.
{"material": "amorphous Ti₀.₇Ge₀.₃O₂ on InGaP₂", "family": "amorphous insulators on silicon, germanium and other cubic channels", "design": {"channel": "InGaP2", "host": "Ti", "guest": "Ge", "share": 0.3, "nitrogen": 0}, "what": "one periodic stack of amorphous Ti₀.₇Ge₀.₃O₂ and InGaP₂(001), with two interfaces", "formula": "Ga24In24Ti32Ge14O104P40", "method": "A stack is periodic, with two abrupt interfaces on InGaP₂(001), and has no native oxide, interlayer, hydrogen or fixed charge. Both of the channel's faces end in Ga and In. The insulator has just enough extra anions to take the electrons of the faces' cut bonds. The channel is an unstrained, ordered cell of eight atoms, and not a random alloy. The insulator was melted and quenched between the faces by the learned potential PET-MAD, with every mass set to 25 u, under restraints that keep the channel whole, its back bonds free of anions, the anions apart and the film unpolarised. Then r²SCAN relaxed it for up to about eight steps at one k-point, with the channel's inner planes held, and lined up the two sides by the potentials at their atoms. The insulator's edges are medians over 6 cells of the glass alone, which PET-MAD quenched and r²SCAN relaxed. They are from PBE0 with 1/ε∞ of exact exchange, in one snapshot of PET-MAD's zero-point and 300 K vibrations. The channel's edges are HSE06's at r²SCAN's lattice, with the valence edge raised as spin–orbit coupling raises r²SCAN's. The code is our DFT code, but for the channel's lattice and spin–orbit shift and the glass's ε∞, which are VASP's.", "check_against_measurements": {"summary": "This method failed its check, against internal photoemission from one group on 12 channels and photoemission from seven groups on silicon. Between channels, a change in the insulator's conduction edge over the channel's valence edge was 0.68 eV off (root mean square), where 0.5 was allowed and predicting no change gives 0.70. A change of insulator was 0.69 eV off for electrons, against 0.64, and 0.87 for holes, against 0.92. Without silica, both were about twice as far off as predicting no change. Against internal photoemission, the conduction edges of insulators other than silica lay 0.5 eV too low on silicon, on average, and 0.5 eV too high on germanium. Barriers for holes were 0.7 eV too high on average, and Al₂O₃'s and HfO₂'s on silicon 0.9 to 2.3 eV too high. Nine of the alloy channels weren't compared, SiGe among them. The channel's gap, which the barrier for electrons subtracts, is unchecked, as are the density, the permittivity and the bonds.", "properties": {}}, "caveats": ["The potential feels no long-range field, and it sets where the ions near the interface end up, and so the interface's dipole. Melting eight pairs again in r²SCAN moved their mean barriers by up to 0.7 eV, and the standard errors leave that out.", "A stack has a gap if r²SCAN gives it over 0.3 eV at its one k-point. The others are averaged in, and the mean is unsound if they are the majority.", "By our own rule, a cell is partly crystallised if its cations' strongest Bragg peak is over half a perfect crystal's. Glassy ones have 0.15 to 0.4 of it, and some lie between.", "The hybrid's gaps of these glasses can miss those of real films by about 2 eV either way. Silica's is 9.9 eV against a measured 8.9 (Afanas'ev and Stesmans, 2000)."], "this_stack": {"electron_barrier_ev": 0.88, "hole_barrier_ev": 2.932, "r2scan_gap_at_one_k_point_ev": 1.7}, "mean_of_all_stacks": {"electron_barrier_ev": 1.131, "hole_barrier_ev": 2.682, "percent_with_a_gap": 70.0}, "partly_crystallised": false, "strongest_bragg_peak_of_the_cations": 0.204, "mean_atom_of_the_channel_faces": {"bonds_to_insulator_anions": 2.188, "bonds_to_insulator_cations": 0.25, "bonds_along_the_face": 0.0, "share_with_under_four_bonds": 0.062}, "largest_force_left_ev_angstrom": 0.093, "quench_ps": 14.7, "structure_from_learned_potential": {"lattice_angstrom": [[11.355, 0.0, 0.0], [0.0, 11.355, 0.0], [0.0, 0.0, 33.11]], "sites_fractional": [["Ga", 0.0131, 0.0093, 0.4316], ["In", 0.2886, 0.2544, 0.4319], ["Ga", 0.0472, 0.5317, 0.4187], ["In", 0.2604, 0.7623, 0.4327], ["Ga", 0.4894, 0.9902, 0.4216], ["In", 0.7317, 0.2167, 0.4374], ["Ga", 0.5089, 0.4981, 0.4239], ["In", 0.7309, 0.722, 0.4265], ["P", 0.1279, 0.365, 0.3892], ["P", 0.3887, 0.1269, 0.3808], ["P", 0.1159, 0.8737, 0.3881], ["P", 0.3882, 0.6311, 0.3869], ["P", 0.6237, 0.3607, 0.3877], ["P", 0.8865, 0.1263, 0.3895], ["P", 0.62, 0.8698, 0.385], ["P", 0.8916, 0.6257, 0.3855], ["Ga", 0.9995, 0.2498, 0.3449], ["In", 0.2456, 0.9978, 0.3435], ["Ga", 0.0038, 0.7557, 0.3432], ["In", 0.2545, 0.5025, 0.3441], ["Ga", 0.5049, 0.252, 0.3417], ["In", 0.7554, 0.0029, 0.344], ["Ga", 0.4994, 0.7494, 0.3425], ["In", 0.7511, 0.4948, 0.3441], ["P", 0.1144, 0.125, 0.3001], ["P", 0.3856, 0.375, 0.3001], ["P", 0.1144, 0.625, 0.3001], ["P", 0.3856, 0.875, 0.3001], ["P", 0.6144, 0.125, 0.3001], ["P", 0.8856, 0.375, 0.3001], ["P", 0.6144, 0.625, 0.3001], ["P", 0.8856, 0.875, 0.3001], ["Ga", 0.0, 0.0, 0.2572], ["In", 0.25, 0.25, 0.2572], ["Ga", 0.0, 0.5, 0.2572], ["In", 0.25, 0.75, 0.2572], ["Ga", 0.5, 0.0, 0.2572], ["In", 0.75, 0.25, 0.2572], ["Ga", 0.5, 0.5, 0.2572], ["In", 0.75, 0.75, 0.2572], ["P", 0.1144, 0.375, 0.2143], ["P", 0.3856, 0.125, 0.2143], ["P", 0.1144, 0.875, 0.2143], ["P", 0.3856, 0.625, 0.2143], ["P", 0.6144, 0.375, 0.2143], ["P", 0.8856, 0.125, 0.2143], ["P", 0.6144, 0.875, 0.2143], ["P", 0.8856, 0.625, 0.2143], ["Ga", 0.0, 0.25, 0.1715], ["In", 0.25, 0.0, 0.1715], ["Ga", 0.0, 0.75, 0.1715], ["In", 0.25, 0.5, 0.1715], ["Ga", 0.5, 0.25, 0.1715], ["In", 0.75, 0.0, 0.1715], ["Ga", 0.5, 0.75, 0.1715], ["In", 0.75, 0.5, 0.1715], ["P", 0.1144, 0.125, 0.1286], ["P", 0.3856, 0.375, 0.1286], ["P", 0.1144, 0.625, 0.1286], ["P", 0.3856, 0.875, 0.1286], ["P", 0.6144, 0.125, 0.1286], ["P", 0.8856, 0.375, 0.1286], ["P", 0.6144, 0.625, 0.1286], ["P", 0.8856, 0.875, 0.1286], ["Ga", 0.9987, 0.0023, 0.0841], ["In", 0.2523, 0.2473, 0.0857], ["Ga", 0.0034, 0.5029, 0.0865], ["In", 0.2482, 0.7525, 0.0822], ["Ga", 0.4959, 0.9977, 0.0845], ["In", 0.7475, 0.2513, 0.0858], ["Ga", 0.4997, 0.4969, 0.086], ["In", 0.7469, 0.7569, 0.0847], ["P", 0.1177, 0.3782, 0.0451], ["P", 0.3843, 0.1225, 0.0411], ["P", 0.1207, 0.8945, 0.0378], ["P", 0.3767, 0.6059, 0.0428], ["P", 0.6153, 0.3757, 0.0423], ["P", 0.8751, 0.1235, 0.0415], ["P", 0.6073, 0.8752, 0.039], ["P", 0.8994, 0.6403, 0.0453], ["Ga", 0.9863, 0.2682, 0.0066], ["In", 0.2275, 0.0479, 0.9905], ["Ga", 0.9942, 0.775, 0.9982], ["In", 0.2749, 0.4525, 0.995], ["Ga", 0.5001, 0.2478, 0.9983], ["In", 0.7268, 0.0177, 0.9952], ["Ga", 0.5056, 0.7186, 0.0038], ["In", 0.7583, 0.5137, 0.0091], ["Ti", 0.3327, 0.8259, 0.7574], ["Ti", 0.5794, 0.5014, 0.7324], ["Ti", 0.6108, 0.6493, 0.5085], ["O", 0.1564, 0.4879, 0.9495], ["Ge", 0.8938, 0.8354, 0.7779], ["O", 0.7175, 0.1986, 0.8766], ["O", 0.1748, 0.6776, 0.5674], ["O", 0.2934, 0.0264, 0.9339], ["O", 0.1938, 0.2168, 0.8948], ["O", 0.0564, 0.5148, 0.6698], ["Ti", 0.8703, 0.4462, 0.9292], ["O", 0.6041, 0.1501, 0.9684], ["Ti", 0.3472, 0.312, 0.7181], ["O", 0.6243, 0.6641, 0.7191], ["O", 0.0392, 0.2709, 0.6655], ["O", 0.423, 0.4679, 0.7379], ["O", 0.6469, 0.3579, 0.756], ["Ti", 0.2116, 0.0504, 0.7252], ["O", 0.9709, 0.5497, 0.8955], ["Ti", 0.845, 0.2697, 0.8527], ["O", 0.2517, 0.8883, 0.7076], ["O", 0.7591, 0.8205, 0.7506], ["O", 0.8349, 0.8839, 0.6787], ["O", 0.3359, 0.257, 0.7705], ["O", 0.3483, 0.0068, 0.7585], ["Ti", 0.3759, 0.1239, 0.797], ["O", 0.9163, 0.9325, 0.4674], ["O", 0.5956, 0.7498, 0.9092], ["O", 0.0583, 0.5, 0.5276], ["Ge", 0.981, 0.8882, 0.6909], ["O", 0.2592, 0.1736, 0.6989], ["O", 0.2556, 0.925, 0.6263], ["O", 0.2501, 0.7724, 0.4953], ["Ti", 0.4003, 0.4314, 0.5112], ["Ge", 0.4899, 0.1214, 0.4996], ["O", 0.3801, 0.9092, 0.4504], ["O", 0.7506, 0.0121, 0.9317], ["O", 0.7344, 0.7136, 0.6366], ["O", 0.2717, 0.6338, 0.8973], ["O", 0.879, 0.8142, 0.8904], ["O", 0.0907, 0.5821, 0.7536], ["Ti", 0.2717, 0.044, 0.592], ["O", 0.4062, 0.7506, 0.9613], ["Ge", 0.3108, 0.6931, 0.5905], ["O", 0.0064, 0.8543, 0.7417], ["O", 0.2424, 0.013, 0.5387], ["O", 0.0736, 0.7204, 0.9543], ["Ti", 0.0506, 0.1808, 0.9139], ["O", 0.6491, 0.5792, 0.7892], ["O", 0.6231, 0.6254, 0.9812], ["O", 0.5673, 0.2164, 0.5324], ["O", 0.0646, 0.0255, 0.6853], ["O", 0.8537, 0.8348, 0.5618], ["O", 0.1723, 0.3975, 0.6005], ["O", 0.7892, 0.1085, 0.5523], ["O", 0.5094, 0.5466, 0.9157], ["Ti", 0.1162, 0.6091, 0.9198], ["O", 0.3496, 0.1766, 0.4862], ["O", 0.6411, 0.1845, 0.6156], ["O", 0.388, 0.559, 0.5913], ["Ti", 0.1437, 0.6359, 0.5148], ["Ti", 0.8073, 0.2774, 0.7391], ["O", 0.5103, 0.3505, 0.6171], ["O", 0.8203, 0.5886, 0.9517], ["O", 0.4653, 0.1935, 0.9021], ["O", 0.6559, 0.8125, 0.8244], ["Ge", 0.8825, 0.9328, 0.9244], ["O", 0.0801, 0.1799, 0.9694], ["Ti", 0.9822, 0.0995, 0.7901], ["Ti", 0.3514, 0.4143, 0.6055], ["O", 0.7676, 0.2236, 0.7985], ["O", 0.1436, 0.1303, 0.608], ["Ti", 0.6314, 0.7433, 0.7755], ["Ti", 0.8898, 0.8219, 0.5072], ["Ge", 0.8954, 0.1968, 0.5285], ["O", 0.5609, 0.9909, 0.8828], ["O", 0.6251, 0.5861, 0.4492], ["O", 0.7215, 0.432, 0.9136], ["O", 0.0142, 0.0997, 0.5212], ["O", 0.1444, 0.6101, 0.45], ["Ti", 0.5589, 0.8418, 0.8664], ["Ti", 0.6641, 0.5943, 0.9251], ["Ti", 0.6102, 0.124, 0.9093], ["Ti", 0.1655, 0.1249, 0.5067], ["O", 0.8747, 0.6497, 0.7058], ["O", 0.1676, 0.281, 0.5213], ["Ge", 0.3245, 0.1302, 0.8969], ["O", 0.6193, 0.4501, 0.6835], ["O", 0.889, 0.8825, 0.9748], ["Ti", 0.2497, 0.5471, 0.7545], ["Ge", 0.2169, 0.8186, 0.6614], ["O", 0.3804, 0.3235, 0.9741], ["Ge", 0.6222, 0.2796, 0.8024], ["O", 0.8359, 0.2581, 0.4853], ["O", 0.8351, 0.4214, 0.8327], ["O", 0.2892, 0.5331, 0.5125], ["O", 0.2949, 0.6991, 0.644], ["O", 0.9766, 0.1903, 0.8355], ["Ti", 0.6053, 0.2965, 0.6657], ["O", 0.2494, 0.8131, 0.8025], ["Ti", 0.4245, 0.6803, 0.9139], ["O", 0.3825, 0.3305, 0.5579], ["Ti", 0.7557, 0.0715, 0.6033], ["O", 0.7455, 0.6162, 0.8677], ["Ti", 0.9811, 0.5357, 0.7182], ["O", 0.4102, 0.3959, 0.454], ["O", 0.0907, 0.7037, 0.8607], ["O", 0.4113, 0.7691, 0.8621], ["O", 0.3859, 0.8045, 0.5658], ["Ti", 0.7554, 0.738, 0.69], ["O", 0.5383, 0.5066, 0.5183], ["O", 0.4821, 0.9844, 0.5209], ["O", 0.4091, 0.1225, 0.5969], ["O", 0.9076, 0.9641, 0.8055], ["O", 0.3236, 0.0808, 0.846], ["O", 0.315, 0.3821, 0.6589], ["O", 0.1319, 0.0828, 0.7711], ["O", 0.0093, 0.7262, 0.5046], ["O", 0.7404, 0.2409, 0.6911], ["Ti", 0.3882, 0.8518, 0.5119], ["Ge", 0.5123, 0.2293, 0.5825], ["Ti", 0.1472, 0.3886, 0.6639], ["O", 0.4865, 0.8027, 0.7684], ["O", 0.7596, 0.7367, 0.4881], ["O", 0.0653, 0.7926, 0.6611], ["O", 0.648, 0.7012, 0.5591], ["O", 0.2712, 0.5738, 0.8097], ["O", 0.4874, 0.2513, 0.6967], ["Ge", 0.7302, 0.792, 0.5906], ["O", 0.1389, 0.1032, 0.4515], ["O", 0.9017, 0.7101, 0.8082], ["Ge", 0.0881, 0.3735, 0.5546], ["O", 0.8971, 0.0868, 0.6291], ["O", 0.9365, 0.2961, 0.9033], ["Ge", 0.0346, 0.1314, 0.645], ["O", 0.6783, 0.9331, 0.6045], ["O", 0.8864, 0.375, 0.9804], ["Ti", 0.9225, 0.6857, 0.8628], ["O", 0.8941, 0.4091, 0.734], ["O", 0.5795, 0.1042, 0.4548], ["O", 0.2035, 0.4067, 0.7209], ["O", 0.9925, 0.0306, 0.9084], ["Ge", 0.7042, 0.5051, 0.8337], ["O", 0.4968, 0.7448, 0.4943], ["O", 0.3029, 0.6804, 0.7334], ["O", 0.917, 0.1602, 0.7451], ["O", 0.952, 0.3013, 0.5636], ["O", 0.5935, 0.3939, 0.8369], ["Ti", 0.2481, 0.6977, 0.8424], ["O", 0.5311, 0.1587, 0.803]]}, "structure_after_r2scan": {"lattice_angstrom": [[11.355, 0.0, 0.0], [0.0, 11.355, 0.0], [0.0, 0.0, 33.11]], "sites_fractional": [["Ga", 0.006, 0.0076, 0.4306], ["In", 0.282, 0.2529, 0.4309], ["Ga", 0.0445, 0.5306, 0.4196], ["In", 0.2569, 0.7612, 0.433], ["Ga", 0.4855, 0.9893, 0.4219], ["In", 0.7231, 0.2172, 0.4368], ["Ga", 0.5043, 0.4963, 0.4234], ["In", 0.7271, 0.7179, 0.4268], ["P", 0.1235, 0.3646, 0.3893], ["P", 0.386, 0.1257, 0.3807], ["P", 0.1122, 0.8723, 0.3882], ["P", 0.3859, 0.6318, 0.3869], ["P", 0.6193, 0.3601, 0.3871], ["P", 0.8813, 0.1283, 0.3896], ["P", 0.6173, 0.8683, 0.3857], ["P", 0.8897, 0.6255, 0.3859], ["Ga", 0.9972, 0.249, 0.3445], ["In", 0.2436, 0.9955, 0.3434], ["Ga", 0.0021, 0.7539, 0.3429], ["In", 0.2525, 0.5014, 0.3443], ["Ga", 0.5026, 0.25, 0.3413], ["In", 0.7532, 0.0011, 0.3442], ["Ga", 0.4984, 0.7489, 0.3423], ["In", 0.7502, 0.4943, 0.3441], ["P", 0.1144, 0.125, 0.3001], ["P", 0.3856, 0.375, 0.3001], ["P", 0.1144, 0.625, 0.3001], ["P", 0.3856, 0.875, 0.3001], ["P", 0.6144, 0.125, 0.3001], ["P", 0.8856, 0.375, 0.3001], ["P", 0.6144, 0.625, 0.3001], ["P", 0.8856, 0.875, 0.3001], ["Ga", 0.0, 0.0, 0.2572], ["In", 0.25, 0.25, 0.2572], ["Ga", 0.0, 0.5, 0.2572], ["In", 0.25, 0.75, 0.2572], ["Ga", 0.5, 0.0, 0.2572], ["In", 0.75, 0.25, 0.2572], ["Ga", 0.5, 0.5, 0.2572], ["In", 0.75, 0.75, 0.2572], ["P", 0.1144, 0.375, 0.2143], ["P", 0.3856, 0.125, 0.2143], ["P", 0.1144, 0.875, 0.2143], ["P", 0.3856, 0.625, 0.2143], ["P", 0.6144, 0.375, 0.2143], ["P", 0.8856, 0.125, 0.2143], ["P", 0.6144, 0.875, 0.2143], ["P", 0.8856, 0.625, 0.2143], ["Ga", 0.0, 0.25, 0.1715], ["In", 0.25, 0.0, 0.1715], ["Ga", 0.0, 0.75, 0.1715], ["In", 0.25, 0.5, 0.1715], ["Ga", 0.5, 0.25, 0.1715], ["In", 0.75, 0.0, 0.1715], ["Ga", 0.5, 0.75, 0.1715], ["In", 0.75, 0.5, 0.1715], ["P", 0.1144, 0.125, 0.1286], ["P", 0.3856, 0.375, 0.1286], ["P", 0.1144, 0.625, 0.1286], ["P", 0.3856, 0.875, 0.1286], ["P", 0.6144, 0.125, 0.1286], ["P", 0.8856, 0.375, 0.1286], ["P", 0.6144, 0.625, 0.1286], ["P", 0.8856, 0.875, 0.1286], ["Ga", 0.9976, 0.0029, 0.0842], ["In", 0.2514, 0.2482, 0.0861], ["Ga", 0.0012, 0.5049, 0.087], ["In", 0.2466, 0.7542, 0.0825], ["Ga", 0.4956, 0.9979, 0.0847], ["In", 0.7456, 0.253, 0.0859], ["Ga", 0.4982, 0.4978, 0.0861], ["In", 0.746, 0.7577, 0.0846], ["P", 0.1145, 0.3794, 0.0459], ["P", 0.3835, 0.1227, 0.0416], ["P", 0.1204, 0.8967, 0.0376], ["P", 0.373, 0.6063, 0.043], ["P", 0.613, 0.3775, 0.042], ["P", 0.8722, 0.1238, 0.0416], ["P", 0.605, 0.8757, 0.0386], ["P", 0.9001, 0.643, 0.045], ["Ga", 0.9814, 0.2706, 0.0079], ["In", 0.2251, 0.0535, 0.991], ["Ga", 0.9926, 0.7791, 0.9979], ["In", 0.2689, 0.4537, 0.9957], ["Ga", 0.4955, 0.2506, 0.9989], ["In", 0.7233, 0.0202, 0.9952], ["Ga", 0.5012, 0.7191, 0.0039], ["In", 0.7559, 0.5176, 0.0097], ["Ti", 0.3179, 0.8362, 0.7571], ["Ti", 0.5605, 0.5095, 0.7305], ["Ti", 0.6044, 0.6425, 0.5082], ["O", 0.1494, 0.4895, 0.9499], ["Ge", 0.8783, 0.8401, 0.7786], ["O", 0.711, 0.205, 0.8771], ["O", 0.1662, 0.6795, 0.5676], ["O", 0.2891, 0.0332, 0.9339], ["O", 0.188, 0.226, 0.8961], ["O", 0.0386, 0.5212, 0.6684], ["Ti", 0.8677, 0.4502, 0.9301], ["O", 0.5994, 0.1536, 0.9685], ["Ti", 0.3252, 0.3204, 0.7181], ["O", 0.6075, 0.6697, 0.7185], ["O", 0.0209, 0.2771, 0.6654], ["O", 0.4037, 0.477, 0.7375], ["O", 0.6299, 0.3678, 0.7552], ["Ti", 0.1945, 0.058, 0.7249], ["O", 0.9669, 0.5546, 0.8958], ["Ti", 0.8358, 0.2774, 0.8523], ["O", 0.2378, 0.8985, 0.7066], ["O", 0.7448, 0.8233, 0.7511], ["O", 0.8191, 0.8873, 0.6797], ["O", 0.3138, 0.2668, 0.7711], ["O", 0.3311, 0.0172, 0.7585], ["Ti", 0.3617, 0.135, 0.7966], ["O", 0.9087, 0.9316, 0.4666], ["O", 0.5893, 0.7532, 0.9098], ["O", 0.0445, 0.5052, 0.5269], ["Ge", 0.9655, 0.893, 0.6916], ["O", 0.2367, 0.1844, 0.6988], ["O", 0.2315, 0.9282, 0.6242], ["O", 0.246, 0.7718, 0.4961], ["Ti", 0.3897, 0.4279, 0.5099], ["Ge", 0.4776, 0.1226, 0.4996], ["O", 0.3763, 0.9082, 0.4511], ["O", 0.7471, 0.0172, 0.9317], ["O", 0.7254, 0.7155, 0.6359], ["O", 0.2661, 0.6333, 0.8957], ["O", 0.8751, 0.8199, 0.8907], ["O", 0.073, 0.5907, 0.7534], ["Ti", 0.2485, 0.0501, 0.5912], ["O", 0.3997, 0.7473, 0.9612], ["Ge", 0.3014, 0.6985, 0.5908], ["O", 0.9912, 0.8619, 0.7428], ["O", 0.2233, 0.0194, 0.5383], ["O", 0.0726, 0.7236, 0.954], ["Ti", 0.0455, 0.1883, 0.9155], ["O", 0.6386, 0.5876, 0.7891], ["O", 0.6202, 0.6277, 0.9818], ["O", 0.5515, 0.2173, 0.5335], ["O", 0.047, 0.031, 0.685], ["O", 0.8459, 0.8348, 0.5613], ["O", 0.1558, 0.402, 0.5996], ["O", 0.7748, 0.1133, 0.5531], ["O", 0.5057, 0.5487, 0.9165], ["Ti", 0.1128, 0.6107, 0.9197], ["O", 0.3388, 0.1819, 0.4867], ["O", 0.6183, 0.1821, 0.6165], ["O", 0.3777, 0.5639, 0.5934], ["Ti", 0.1377, 0.6375, 0.5143], ["Ti", 0.7896, 0.2829, 0.738], ["O", 0.4922, 0.3517, 0.6175], ["O", 0.8171, 0.5937, 0.952], ["O", 0.4595, 0.2011, 0.9022], ["O", 0.6421, 0.8156, 0.8244], ["Ge", 0.8795, 0.9394, 0.9244], ["O", 0.0755, 0.1839, 0.9704], ["Ti", 0.9598, 0.1037, 0.7882], ["Ti", 0.3349, 0.4192, 0.6048], ["O", 0.7529, 0.2344, 0.7979], ["O", 0.1203, 0.1362, 0.6074], ["Ti", 0.6161, 0.7497, 0.7753], ["Ti", 0.8822, 0.8214, 0.5063], ["Ge", 0.8791, 0.2023, 0.5286], ["O", 0.5525, 0.9956, 0.8846], ["O", 0.6207, 0.5818, 0.45], ["O", 0.7175, 0.4354, 0.9157], ["O", 0.9969, 0.1058, 0.5196], ["O", 0.1415, 0.6103, 0.4509], ["Ti", 0.5503, 0.8468, 0.8677], ["Ti", 0.661, 0.5975, 0.9258], ["Ti", 0.6037, 0.1306, 0.9101], ["Ti", 0.1491, 0.1295, 0.5055], ["O", 0.858, 0.6527, 0.7065], ["O", 0.1535, 0.2855, 0.5206], ["Ge", 0.3183, 0.139, 0.8973], ["O", 0.5988, 0.4561, 0.6821], ["O", 0.8887, 0.8883, 0.9747], ["Ti", 0.2327, 0.5577, 0.7536], ["Ge", 0.2011, 0.8246, 0.6611], ["O", 0.3718, 0.3218, 0.9753], ["Ge", 0.6087, 0.2919, 0.8021], ["O", 0.8173, 0.2661, 0.4863], ["O", 0.8271, 0.43, 0.8326], ["O", 0.2795, 0.5304, 0.5138], ["O", 0.2837, 0.7074, 0.6444], ["O", 0.9627, 0.1983, 0.8322], ["Ti", 0.5836, 0.3001, 0.6659], ["O", 0.2416, 0.8246, 0.8037], ["Ti", 0.4187, 0.6801, 0.9135], ["O", 0.3675, 0.3323, 0.5582], ["Ti", 0.7363, 0.0738, 0.6033], ["O", 0.739, 0.6216, 0.8686], ["Ti", 0.9668, 0.5398, 0.7174], ["O", 0.4009, 0.3973, 0.4529], ["O", 0.0844, 0.7102, 0.8604], ["O", 0.4032, 0.7741, 0.8627], ["O", 0.3799, 0.8068, 0.5661], ["Ti", 0.7402, 0.741, 0.6892], ["O", 0.5274, 0.5019, 0.5183], ["O", 0.4699, 0.9868, 0.522], ["O", 0.3866, 0.1267, 0.5982], ["O", 0.8846, 0.9702, 0.8058], ["O", 0.3138, 0.092, 0.8461], ["O", 0.2967, 0.3875, 0.6583], ["O", 0.1098, 0.0859, 0.7699], ["O", 0.0041, 0.7293, 0.5042], ["O", 0.7199, 0.2467, 0.6907], ["Ti", 0.3849, 0.8495, 0.5113], ["Ge", 0.4924, 0.2301, 0.5829], ["Ti", 0.1284, 0.395, 0.6615], ["O", 0.4715, 0.812, 0.7669], ["O", 0.7533, 0.7339, 0.4884], ["O", 0.0505, 0.7944, 0.6634], ["O", 0.6408, 0.6953, 0.5591], ["O", 0.2591, 0.5807, 0.8087], ["O", 0.467, 0.257, 0.6978], ["Ge", 0.7216, 0.7914, 0.589], ["O", 0.1306, 0.1045, 0.4507], ["O", 0.8921, 0.7155, 0.8089], ["Ge", 0.0728, 0.3781, 0.5533], ["O", 0.8746, 0.0922, 0.6308], ["O", 0.9314, 0.301, 0.9025], ["Ge", 0.0133, 0.1369, 0.645], ["O", 0.6662, 0.9311, 0.6031], ["O", 0.8845, 0.3792, 0.9811], ["Ti", 0.9176, 0.6911, 0.8633], ["O", 0.8804, 0.4124, 0.7334], ["O", 0.57, 0.106, 0.4557], ["O", 0.1849, 0.4171, 0.7198], ["O", 0.9884, 0.0385, 0.9083], ["Ge", 0.697, 0.5152, 0.833], ["O", 0.4927, 0.7416, 0.4943], ["O", 0.2834, 0.6912, 0.7324], ["O", 0.8934, 0.1609, 0.7428], ["O", 0.9374, 0.3063, 0.5635], ["O", 0.586, 0.4045, 0.8377], ["Ti", 0.2403, 0.704, 0.8421], ["O", 0.5164, 0.172, 0.8029]]}, "definitions": "The barrier for holes is the channel's valence edge less the insulator's, and that for electrons is the insulator's conduction edge less the channel's. By our own rule, the glass's valence edge passes over one filled level for every 20 anions, which in oxides usually puts it 0.2 to 0.7 eV under the highest, and with nitrogen can put it further. Its conduction edge passes over up to as many empty levels that are spread over fewer than ten atoms.", "run_times": ["r²SCAN and HSE06 on the channel's crystal in our DFT code (8 atoms): 85 s on 16 vCPUs (Intel Xeon).", "melt, quench and vibrations of the glass with PET-MAD, 6 runs (108 atoms): 2,069 to 2,757 s each on 4 vCPUs (AMD EPYC).", "r²SCAN relaxation of the glass in our DFT code, 6 runs (108 atoms): 284 to 808 s each on 16 vCPUs (AMD EPYC, Intel Xeon).", "levels of the glass in our DFT code, once with HSE06 and twice with dielectric-dependent PBE0, 6 runs (108 atoms): 368 to 1,168 s each on 16 vCPUs (AMD EPYC, Intel Xeon).", "melt and quench of the insulator on the channel with PET-MAD, 10 runs (238 atoms): 1,126 to 1,318 s each on 16 vCPUs (AMD EPYC).", "r²SCAN relaxation of the stack in our DFT code, 10 runs (238 atoms): 188 to 605 s each on 16 vCPUs (AMD EPYC, Intel Xeon)."]}